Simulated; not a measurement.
{"formula": "Dy3Mn3Ga2Si", "space_group": "P-62m", "property": "electric field gradients and quadrupole couplings", "method": {"name": "r²SCAN", "program": "our DFT code", "known_error": "In our tests on 74 crystals, none a known magnet or with a U, 83 quadrupole couplings lay typically 10% from the measured ones, but small ones can be far off, and in four salts with nearly degenerate d orbitals Fe's Mössbauer splittings were mostly 1.6 to 3 times too large."}, "notes": ["The gradients are for atoms at rest. Vzz is the tensor's principal value of largest size. A coupling is the size of eQVzz/h, for the isotope's tabulated quadrupole moment Q (Stone, IAEA, INDC(NDS)-0833, 2021).", "In our tests on five metals of lanthanides with 4f in the core, each relaxed in both codes, our DFT code's and VASP's gradients at atoms other than the lanthanide and Pt differed by up to a quarter, and small ones and their asymmetries by more.", "Any hyperfine field from the 4f moments of Dy is left out.", "The remaining notes are on the crystal's structure and ground state.", "Dy is calculated as trivalent, with its 4f electrons held in the core, so their moment and levels are left out. Its PAW file is pslibrary's, regenerated with an added f projector that was set by agreement with VASP.", "r²SCAN can give a metal moments that are too large, or that the real one lacks, and can choose the wrong order.", "r²SCAN's large moments on Mn made several metals' volumes over 5% too large in our tests."], "caution": "Some of these results are doubtful; see the notes after them.", "structure": {"cell": {"a": 7.075, "c": 4.137}, "sites": [["Dy", "3f", 0.4165, 0, 0], ["Mn", "3g", 0.7698, 0, 0.5], ["Ga", "2d", "1/3", "2/3", 0.5], ["Si", "1a", 0, 0, 0]], "relaxed_in": "r²SCAN", "starting_structure": "a calculated one from the Materials Project"}, "values": {"sites": {"Dy": {"Vzz_1e21_V_per_m2": null}, "Mn": {"Vzz_1e21_V_per_m2": 3.18, "asymmetry": 0.89, "isotope": "55Mn", "quadrupole_coupling_size_MHz": 25.4, "highest_NQR_line_MHz": 6.82}, "Ga": {"Vzz_1e21_V_per_m2": 2.98, "asymmetry": 0.86, "Vzz_axis": "at right angles to c", "isotope": "69Ga", "quadrupole_coupling_size_MHz": 12.3, "highest_NQR_line_MHz": 6.87}, "Si": {"Vzz_1e21_V_per_m2": -0.81, "asymmetry": 0.34}}}, "ground_state": {"method": "r²SCAN", "program": "our DFT code", "energy_above_hull_meV_per_atom": 28, "magnetic_order_without_4f_moments": "antiferromagnetic"}, "notes_on_the_results": {"notes": ["In 10²¹ V/m², Vzz comes out as +9.17 (asymmetry 0.68) at Dy. That isn't given as a value, since the 4f electrons are frozen as a round shell, which leaves out their own gradient.", "By Löwdin's projections, Ga's p orbital along the axis of Vzz holds 0.95 electrons, and the two across it 0.97 each on average. These counts move charge from anions to cations, so they compare only between sites with like neighbours, and to about 0.03 electron. In our tests an imbalance of under 0.2 electron followed the gradient poorly.", "At Mn and Si, a coarser mesh of k-points may change the gradient by up to a quarter, or by 0.04 × 10²¹ V/m² where it is small.", "The gradients are those of the magnetic state, whose order, uneven filling of the orbitals or slight distortion can give a site a gradient or an asymmetry that the structure's symmetry forbids. Where it makes a site's atoms differ, the largest is given. Vzz runs from +1.49 to +2.98 at Ga, from −7.75 to +9.17 at Dy and from −2.93 to +3.18 at Mn. An NQR line leaves out the hyperfine field of that order, which would split it.", "Where the asymmetry is near 1, Vzz's sign and axis say little.", "The remaining notes are on the crystal's structure and ground state.", "The crystal lies 28 meV per atom above another structure of this formula, one from the Materials Project in space group P-6.", "A non-collinear magnetic order, of which none was calculated, is likely to be lower.", "In its magnetic order, a distortion strains the crystal by up to 0.6% and shifts atoms by up to 0.03 Å, which is averaged out in the structure that is given."]}, "run_times": {"this_property": ["Our DFT code, r²SCAN single point with electric field gradients, 2 runs (18 atoms, spin-polarised): 66 s (240 k-points) and 2.8 min (528 k-points) on 16 vCPUs (AMD EPYC).", "Our DFT code, r²SCAN single point (18 atoms, 288 k-points, spin-polarised): 2.0 min on 16 vCPUs (AMD EPYC).", "Together these used 94 vCPU-minutes."]}}